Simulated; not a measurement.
{"formula": "NiCo3As3S5", "space_group": "R3", "property": "magnetic ground state among collinear orders", "method": {"name": "r²SCAN", "program": "dft", "known_error": "On metals of V to Ni other than oxides and halides in our tests, it told rightly whether a magnet has a net moment or is an antiferromagnet in 82 of 96, made strong magnets' net moments 14% too large on average, and gave moments to 13 of 22 that have no magnetic order. Its competing phases and elements may have used any of our builds. Put on one zero, their energies agreed within 0.13 meV per atom in nine of ten, but about one magnetic run in fifty ended in another state."}, "notes": ["The moments are spins alone, and a site's is that within a sphere whose radius is about 0.4 of its atom's shortest bond.", "The polarisation is averaged over about 0.1 eV.", "r²SCAN can give a metal moments that are too large, or that the real one lacks, and can choose the wrong order."], "caution": "Some of these results are doubtful; see the notes after them.", "structure": {"cell": {"a": 7.913, "c": 9.656}, "sites": [["Ni", "3a", 0, 0, 0], ["Co", "9b", 0.0002, 0.5059, 0.9922], ["As", "9b", 0.0077, 0.2554, 0.8657], ["S", "3a", 0, 0, 0.3794], ["S", "3a", 0, 0, 0.6049], ["S", "9b", 0.0875, 0.6779, 0.7895]], "relaxed_in": "r²SCAN", "starting_structure": "a calculated one, made by putting other elements into a structure from the Materials Project or the Crystallography Open Database and relaxing it with the learned potential PET-OMat"}, "values": {"magnetic_order": "ferromagnetic", "kind_of_order_is_decided_in_this_method": true, "net_moment_μB_per_formula_unit": 2.0, "magnetisation_T": 0.13, "site_moments_μB": {"Ni": 0.43, "Co": 0.64, "As": -0.05}, "spin_polarisation_at_fermi_level_percent": 100, "whole_band_gap_of_the_insulating_spin_eV": 1.32, "list_of_orders": [{"order": "parallel spins", "energy_meV_per_magnetic_atom": 0}, {"order": "spins opposed in 2/3 of the Co–Ni pairs at 3.89 Å and 1/3 of the Co–Co pairs at 3.90 Å", "energy_meV_per_magnetic_atom": 35}, {"order": "spins opposed in none of the Co–Ni pairs at 3.89 Å and 1/3 of the Co–Co pairs at 3.90 Å (0.2 μB on Ni)", "energy_meV_per_magnetic_atom": 37}, {"order": "spins opposed in all of the Co–Ni pairs at 3.89 Å and 2/3 of the Co–Co pairs at 3.90 Å (0.3 μB on Ni)", "energy_meV_per_magnetic_atom": 44}]}, "ground_state": {"method": "r²SCAN", "program": "dft", "energy_above_hull_meV_per_atom": 52}, "notes_on_the_results": {"notes": ["By their coarse meshes of k-points, the list's energies can be several meV off.", "This is the lowest state found from 16 collinear starts. The list's distances and energies, per Ni or Co atom, are from rougher runs with fewer k-points, on the structure relaxed from parallel spins. With the two compared states relaxed and with the full k-points, the best other state lies 33 meV per Ni or Co atom higher. The list leaves out further states, from +53 up.", "The Ni ions lie on a symmetry axis and, by a rough count from the net moment, may have their d level partly filled, and no run started from a Jahn–Teller distortion that alternates from ion to ion. So r²SCAN could have missed a gap that needs such a distortion, or an order of the orbitals or charges.", "It is a half-metal, with its gap in the minority spin."]}}